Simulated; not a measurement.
{"formula": "CaBi3Ru4O14", "space_group": "C2", "property": "Mössbauer parameters", "of": {"nucleus": "99Ru"}, "method": {"name": "r²SCAN", "program": "dft", "known_error": "In our tests its isomer shifts missed 11 measured ones by 0.06 mm/s on average, of a range of 1.9."}, "notes": ["The parameters are for atoms at rest. Velocities are for the γ ray of 89.4 keV. The coupling is eQVzz, for the excited level's tabulated quadrupole moment Q of +231 mb (Stone, IAEA, INDC(NDS)-0833, 2021). A site's number counts its element's sites in the structure's order.", "The hyperfine field rests on the calculated magnetic order, leaves out its orbital and dipolar parts, which can be as large, and isn't given as a value. In our tests on two oxides, with parallel spins, it was 0.9 and 2.9 times the measured one.", "The isomer shift is against Ru metal, from the density at the nucleus by a straight line that is fitted to the measured shifts of 11 sites. Four of those are complex ions, which we calculated in salts of our own choice. We haven't compared this nucleus's calculated couplings with measured ones.", "Spin–orbit coupling is left out, which can move the gradients at and beside Bi. In our tests it moved some heavy elements' by next to nothing, and Bi's in Bi₂Se₃ by over half.", "The gradients are those of the magnetic state, whose order, uneven filling of the orbitals or slight distortion can give a site a gradient or an asymmetry that the structure's symmetry forbids.", "The gradient at Ru depends on how its open d shell is filled, which spin–orbit coupling, left out here, can change. In our tests on four salts of Fe with nearly degenerate d orbitals, the splittings were mostly 1.6 to 3 times too large.", "Where the asymmetry is near 1, the signs and Vzz's axis say little.", "The remaining notes are on the crystal's structure and ground state.", "Without a U, r²SCAN can turn an insulating oxide or halide with moments into a metal.", "The magnetic orders were compared without spin–orbit coupling, which is strong on Ru, and can change which is lowest.", "r²SCAN can give a metal moments that are too large, or that the real one lacks, and can choose the wrong order."], "caution": "The crystal's structure or ground state is in some doubt; see the notes after the results.", "values": {"sites": {"Ru1": {"isomer_shift_mm_per_s": -0.25, "quadrupole_coupling_mm_per_s": -0.73, "Vzz_1e21_V_per_m2": -9.46, "asymmetry": 0.22, "Vzz_axis": "along c", "contact_hyperfine_field_T": null}, "Ru2": {"isomer_shift_mm_per_s": -0.24, "quadrupole_coupling_mm_per_s": -0.57, "Vzz_1e21_V_per_m2": -7.41, "asymmetry": 0.04, "Vzz_axis": "at 70° to its shortest bond (to O)", "contact_hyperfine_field_T": null}, "Ru3": {"isomer_shift_mm_per_s": -0.22, "quadrupole_coupling_mm_per_s": 0.59, "Vzz_1e21_V_per_m2": 7.66, "asymmetry": 0.83, "Vzz_axis": "at 28° to its shortest bond (to O)", "contact_hyperfine_field_T": null}}, "mean_isomer_shift_mm_per_s": -0.23}, "structure": {"cell": {"a": 12.572, "b": 7.291, "c": 7.257, "beta": 125.1}, "sites": [["Ca", "2a", 0, 0, 0], ["Bi", "2b", 0, 0.9947, 0.5], ["Bi", "4c", 0.2415, 0.2641, 0.9897], ["Ru", "2a", 0, 0.5051, 0], ["Ru", "2b", 0, 0.5045, 0.5], ["Ru", "4c", 0.2496, 0.7546, 0.4991], ["O", "4c", 0.0773, 0.5009, 0.8264], ["O", "4c", 0.1234, 0.7057, 0.5739], ["O", "4c", 0.1238, 0.0066, 0.8774], ["O", "4c", 0.1255, 0.3056, 0.5788], ["O", "4c", 0.1281, 0.7007, 0.1776], ["O", "4c", 0.1288, 0.3086, 0.1762], ["O", "4c", 0.1715, 0.0045, 0.4258]], "relaxed_in": "r²SCAN", "starting_structure": "a guess, made by putting other elements into another crystal's structure, and relaxing or resizing it with learned potentials"}, "ground_state": {"method": "r²SCAN", "program": "dft", "energy_above_hull_meV_per_atom": 0, "magnetic_order": "ferrimagnetic", "kind_of_order_is_decided_in_this_method": false}, "notes_on_the_results": {"notes": ["At Ru1 the calculation gives a contact hyperfine field of +31.7 T, counted as positive along the crystal's net spin moment.", "At Ru2 the calculation gives a contact hyperfine field of +27.5 T, counted as positive along the crystal's net spin moment.", "At Ru3, a coarser mesh of k-points changes the quadrupole coupling by 0.04 mm/s.", "At Ru3 the calculation gives a contact hyperfine field of −35.2 T, counted as positive along the crystal's net spin moment.", "By Löwdin's projections, Ru1's d orbitals hold 6.19 electrons, and dxy + dx²−y² − (dxz + dyz)/2 − dz² is −0.36, with z along the axis of Vzz; Ru2's d orbitals hold 6.21 electrons, and dxy + dx²−y² − (dxz + dyz)/2 − dz² is −0.34, with z along the axis of Vzz; Ru3's d orbitals hold 6.14 electrons, and dxy + dx²−y² − (dxz + dyz)/2 − dz² is +0.29, with z along the axis of Vzz. These counts move charge from anions to cations, so they compare only between sites with like neighbours, and to about 0.03 electron. A positive imbalance makes Vzz more positive, but uneven p orbitals, which aren't counted, often outweigh it.", "The remaining notes are on the crystal's structure and ground state.", "The crystal's relaxation began in space group P1 with 22 atoms in the primitive cell, and ended within 0.03 Å of the higher symmetry of space group C2.", "The magnetic order is undecided, since the lowest states are too close to rank with confidence."]}, "run_times": {"this_property": ["r²SCAN single point with electric field gradients, 2 runs (22 atoms, spin-polarised): 3.3 min (7×7×7 k-mesh) and 7.3 min (9×9×9 k-mesh) on 16 vCPUs (AMD EPYC).", "r²SCAN single point (22 atoms, 392 k-points, spin-polarised): 4.6 min on 16 vCPUs (AMD EPYC).", "Together these used 4.1 vCPU-hours."]}}